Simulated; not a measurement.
{"formula": "BaZn2InSn", "space_group": "P4/nmm", "property": "optical response and colour of a metal", "method": {"name": "r²SCAN", "program": "dft", "known_error": "In our tests on 21 metals, its reflectance near 633 nm missed the measured one by 4 percentage points in the median, but by 19 to 28 in copper, TiN and AuAl₂, and in an earlier test by 38 in VN."}, "notes": ["The spectrum is that of independent particles, without local fields or spin–orbit coupling. The free electrons' damping isn't calculated, but taken as 0.1 eV. The transitions between bands are smeared by 0.1 eV, and their lifetimes, which would smooth peaks and dips, are left out.", "A reflectance is a flat surface's at normal incidence, and the colour is that of its mirror reflection in daylight. They and ε are means over polarisations. The film is free-standing and has that mean ε, and the sunlight is AM1.5G. The sphere is far smaller than the wavelength, and a value for a range is a mean over photon energy.", "The lowest plasmon is taken as the first energy at which ε₁ rises through zero with an ε₂ under 2, or under 5 if that zero is sharp. The strongest peak of energy loss can lie far higher. Over 8 eV ε₁ often grazes zero, so the plasmon can be many eV wide, and another zero could have counted. Its energy hasn't been tested against measurement."], "values": {"unscreened_plasma_energy_of_free_electrons_eV": 4.54, "least_unscreened_plasma_energy_over_polarisations_eV": 2.74, "polarisation_of_plasmon_and_onset": "across c", "lowest_plasmon_eV": 11.08, "interband_onset_eV": null, "reflectance_percent": {"450 nm": 58, "550 nm": 53, "633 nm": 51, "650 nm": 51}, "permittivity_at_633_nm": {"ε1": 4.1, "ε2": 20}, "interband_ε2": {"0.5 eV": 30, "0.75 eV": 19, "1 eV": 15, "1.25 eV": 17, "1.5 eV": 19, "2 eV": 20, "3 eV": 17, "5 eV": 5.1}, "colour_CIELAB": {"L*": 78, "a*": -1, "b*": -4, "C*": 4}, "sunlight_absorbed_by_an_opaque_piece_percent": 43, "daylight_through_a_10_nm_film_percent": 21, "width_of_hyperbolic_range_eV": 0.0, "absorption_of_a_small_sphere_in_water_um2_per_um3": {"400 to 700 nm": 12, "700 to 1350 nm": 6.7}, "mean_interband_ε2_from_800_to_2500_nm": 18}, "structure": {"origin_choice": 2, "cell": {"a": 4.684, "c": 11.565}, "sites": [["Ba", "2c", 0.25, 0.25, 0.2405], ["Zn", "2a", 0.75, 0.25, 0], ["Zn", "2c", 0.25, 0.25, 0.636], ["In", "2b", 0.75, 0.25, 0.5], ["Sn", "2c", 0.25, 0.25, 0.8717]], "relaxed_in": "r²SCAN", "starting_structure": "a calculated one from the Open Quantum Materials Database"}, "ground_state": {"method": "r²SCAN", "program": "dft", "energy_above_hull_meV_per_atom": 5, "magnetic_order": "none"}, "notes_on_the_results": {"notes": ["The free electrons' plasma energy is 4.54 eV (5.2 across c and 2.7 along c). The plasmon is given for light polarised across c, where the crystal conducts best. That polarisation's ε₁ first rises through zero at 1.29 eV, but with an ε₂ of 15 that is too damped to count as a plasmon. The lowest zero that is sharp, or has little loss, is the plasmon at 11.08 eV.", "Up to 8 eV, the mean ε₂ of the transitions between bands has a local peak of 22 at 2.4 eV. For light polarised across c, the ε₂ of the transitions between bands is already over 1 at 0.3 eV, the lowest energy that is looked at, so no onset is given. A clear window, in which it stays under 1 just above the plasmon, is looked for only where the plasmon lies under 5 eV.", "The absorption of a small sphere of it in water has no strong, clear peak between 0.5 and 5 eV, but rises to 101 μm² per μm³ by 5 eV. The sphere's plasmon needs ε₁ near −3.5 and a small ε₂.", "From 0.58 eV to 1.29 eV, ε₁ is negative for one polarisation and positive for another, and that is the widest of several such stretches. But to count as hyperbolic it has to be larger in size than ε₂ in both, and no such range is 0.05 eV wide. Within that stretch it comes nearest at 1.12 eV, where ε is −6.7 + 14i across c and 10 + 22i along c."]}, "run_times": {"this_property": ["r²SCAN single point with independent-particle optics (10 atoms, 256 k-points, 128-point k-mesh for the optics, 143 bands, k·p interpolation between the k-points): 89 s on 4 vCPUs (AMD EPYC)."]}}